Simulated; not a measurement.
{"formula": "K2H7P3O9", "space_group": "P-1", "property": "surface energy and band edges", "of": {"face": "(1 0 1)", "termination": "H (out of HO), with O at 0.90 Å, H at 1.46 Å, HO at 1.66 Å, P at 1.85 Å, O (out of HO) at 2.13 Å and P at 2.57 Å beneath it as cut"}, "method": {"name": "r²SCAN on a slab, with HSE06 for the band edges that are marked so", "program": "dft", "known_error": "In our tests on ten faces, ionisation energies were on average 0.4 eV off in HSE06 and 0.8 in r²SCAN, and up to 1.1 and 1.7 too low (MgO), and seven faces' affinities 0.3 and 0.4 eV off on average, and up to 0.9 and 1.2; the surface energy is untested."}, "notes": ["The band edges are the crystal's own, and leave out the face's states in the gap.", "The cut isn't flat, but goes round some atoms.", "The slab is bare and stoichiometric. A learned potential (PET-OMat) chose its cut and starting positions, from which r²SCAN relaxed it, with its middle held. A reconstruction may have been missed.", "The remaining notes are on the crystal's structure and ground state.", "The gap in r²SCAN is typically 20 to 30% too narrow, by our tests."], "caution": "Some of these results are doubtful; see the notes after them.", "structure": {"cell": {"a": 7.601, "b": 8.504, "c": 8.984, "alpha": 78.63, "beta": 67.39, "gamma": 87.57}, "sites": [["K", "2i", 0.0871, 0.0784, 0.152], ["K", "2i", 0.1842, 0.5972, 0.0971], ["H", "2i", 0.1549, 0.5885, 0.5035], ["H", "2i", 0.202, 0.2554, 0.6355], ["H", "2i", 0.2497, 0.9146, 0.4222], ["H", "2i", 0.3531, 0.2949, 0.2503], ["H", "2i", 0.4243, 0.5186, 0.6628], ["H", "2i", 0.4293, 0.9147, 0.6239], ["H", "2i", 0.4485, 0.8228, 0.2101], ["P", "2i", 0.0337, 0.7189, 0.5158], ["P", "2i", 0.3558, 0.3658, 0.7555], ["P", "2i", 0.4398, 0.8955, 0.7785], ["O", "2i", 0.0035, 0.2406, 0.6408], ["O", "2i", 0.1338, 0.3213, 0.3228], ["O", "2i", 0.1521, 0.8601, 0.5299], ["O", "2i", 0.178, 0.3747, 0.9013], ["O", "2i", 0.2465, 0.9078, 0.9072], ["O", "2i", 0.3362, 0.264, 0.6354], ["O", "2i", 0.401, 0.9895, 0.2388], ["O", "2i", 0.4711, 0.7038, 0.2026], ["O", "2i", 0.4933, 0.2825, 0.1878]], "relaxed_in": "r²SCAN", "starting_structure": "a measured one from the Crystallography Open Database", "slab": {"atoms": 126, "thickness_A": 20.2, "surface_cell": {"a": 8.5, "b": 9.27, "gamma": 81.0}}}, "values": {"surface_energy_J_per_m2": 0.16, "ionisation_energy_eV": 7.28, "electron_affinity_eV": -0.01, "ionisation_energy_hse06_eV": 8.03, "electron_affinity_hse06_eV": -0.31, "filled_surface_states_above_valence_top_eV": 0.15, "tensile_surface_stress_averaged_over_directions_N_per_m": 0.0, "outer_atoms_move_out_from_slab_middle_A": {"H": -1.2}}, "ground_state": {"method": "r²SCAN", "program": "dft", "energy_above_hull_meV_per_atom": 18, "magnetic_order": "none"}, "notes_on_the_results": {"notes": ["Relaxing moves H atoms by up to 1.8 Å, so the values are of a face that has rearranged, and may no longer end as it was cut.", "The gap is wider than any in our tests, so the band edges may be off by more than in those.", "The cut breaks 5.1 K–O (2.75 to 2.78 Å) bonds per nm², besides 2.6 H–O (1.50 Å) contacts, for the two new faces together.", "Another cut of this face gives 0.22 J/m²."]}, "run_times": {"this_property": ["The learned potential PET-OMat, first guess at the structure, which DFT may not use (42 atoms): 18 s on 4 vCPUs (AMD EPYC).", "The learned potential PET-OMat, screening and relaxations of candidate slabs, 4 runs: from 4.0 min (at most 128 atoms, 1 face) to 32 min (at most 128 atoms, 13 faces) on 16 vCPUs (AMD EPYC), summing to 55 min.", "r²SCAN relaxation in a fixed cell, 8 runs (cell with vacuum): from 33 s (84 atoms, 6 k-points, 7 steps) to 77 s (126 atoms, 4 k-points, 9 steps) on 16 vCPUs, summing to 7.5 min.", "r²SCAN single point, 15 runs: from 8 s (42 atoms, 3×3×3 k-mesh) to 43 s (126 atoms, 9 k-points, cell with vacuum) on 16 vCPUs, summing to 5.8 min.", "r²SCAN single point with band energies, 6 runs: from 6 s (42 atoms, 12 k-points, bands at 1 k-point) to 96 s (126 atoms, 9 k-points, bands at 20 k-points, cell with vacuum) on 16 vCPUs, summing to 6.0 min.", "HSE06 single point with band energies (42 atoms, 12 k-points, bands at 4 k-points): 27 s on 16 vCPUs (Intel Xeon).", "HSE06 single point, 4 runs (84 atoms, 4 k-points, cell with vacuum): 62 to 97 s each on 16 vCPUs, summing to 5.0 min.", "Together these used 21 vCPU-hours.", "These runs were for 4 cuts of its faces together."]}}